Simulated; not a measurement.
{"what": "the O 1s, Al 2p and Sn 3d XPS lines at a defect", "defect": "one of the stack's own Sn–Al bonds", "passivant": "H", "place": "0.7 Å into the SnO from interface 1, SnO(001) under amorphous Al₂O₃", "stack": "amorphous Al₂O₃ on SnO(001)", "model": "The clean cell has 221 atoms and is 10.7 × 10.7 Å in the plane. It repeats 15 Å of SnO and 13 Å of amorphous Al₂O₃, with no vacuum. The periodic stack has 15 Å of SnO(001), at its own lattice, and 13 Å of amorphous Al₂O₃, with two abrupt interfaces and no hydrogen. The glass was melted and quenched between the crystal's faces, with springs to keep the crystal whole, on the learned potential NEP89, and then annealed on the learned potential PET-MAD, while a restraint kept the layers from polarising along the normal. This one was chosen from 8 that r²SCAN+rVV10 relaxed, by their energies, gaps, built-in fields and odd coordinations. r²SCAN+rVV10 aged it by keeping whichever of 350 local disturbances lowered it, and relaxed its atoms and its period. Every Sn keeps its four O neighbours, and the outer ones' lone pairs face the glass. Three of those bond to Al, at 2.65 to 2.96 Å, and no other bond crosses. The disorder of so small a cell leaves a built-in field of about 0.2 V/nm in the SnO, in r²SCAN+rVV10. It is one model of many possible local structures.", "method": "XPS binding energies by ΔSCF in VASP 6.6.1, with plane waves to 420 eV and PAW potentials, in the screened hybrid HSE06, the meta-GGA r²SCAN and the GGA PBEsol, each self-consistent. A binding energy is the total energy with one core electron taken from one atom, less the ground state's, with the atoms held. The valence electrons relax about the hole. The hole is spherical and has no spin, and the other core electrons are frozen, so there are no multiplets, spin–orbit splittings, satellites or widths. The structures were relaxed beforehand in our DFT code's HSE06 with D3(BJ). The runs have the one k-point (¼, ¼, ¼). The electron leaves the cell, and the hole's periodic images are removed by this study's own solution of Komsa and Pasquarello's model, with the layers' calculated optical permittivities. That leaves a lone hole at its nearest interface, with the thick layer on each side going on for ever, and with any layer of under 8.5 Å between them as it is. No layer has free carriers. The defect has the lowest form that a search found near its site, from starts that were built by rule or proposed by learned potentials. It's named as it was built, and its bonds show what it became. Only a few of the added and near atoms have a hole. Most near ones were picked for a bond to an added atom or for the largest change of their potential in our DFT code, so they aren't typical. Each charge has the spin that a search for lower electronic states found in our DFT code, and keeps it with the hole. Of the charges that stayed at the defect, those given are up to three that HSE06 has lowest as the Fermi level crosses the gap of SnO, with the one at its top, and the neutral one of a bare O vacancy. None under −4 was tried, and those over +4 only for some impurities and added protons. The defect's own images are removed by that model too, with static permittivities, and its cell is lined up with the clean stack at the far atoms. The PAW files are Al_GW, H, O and Sn_d. VASP's warning from BRMIX comes once, as a charged cell's run starts from neutral atoms' densities, and is harmless there. Where mixing didn't settle, a run went on by direct minimisation, and any error from FEXCP is that first try's.", "known_errors": "Against measurements, this study's HSE06 values (r²SCAN's at metals) were off on average by 0.32 eV (28.4%) in 55 shifts of atoms at interfaces or defects (with the right sign in 50 of the 51 of 0.3 eV or more), 0.33 eV (12.1%) in 16 shifts between layers (with the right sign in 16 of the 16 of 0.3 eV or more) and 0.42 eV (42% of a typical shift of 1 eV) in 38 lines counted from another element's or from a metal's Fermi level. Our marks are 25% with nine right signs in ten for each of the first two groups, and 0.5 eV for the third. By those, the first misses. Without GeO₂'s values, whose miss led us to change Ge's PAW file, the first group was 0.29 eV (26.6%) off, and the first misses. 49 more measured values have no calculated one. A measured peak's assignment to a bonding is itself often inferred, and some were measured on another shell, as Ga's and Ge's 3d. Of the shifts in the first two groups, O's 12 were 0.50 eV (32.1%) off. As a test of the frozen core, HSE06's shifts between gas molecules were set against all-electron ΔSCF in PySCF: O 1s was, on average over 15 shifts, 0.02 eV (1%) off; Al 2p was, on average over 2 shifts, 0.15 eV (12%) off; Sn 3d was, in one shift, 0.13 eV (4%) too large. In r²SCAN, a cell of twice the area moved six shifts in three clean stacks by up to 0.04 eV (4% of a shift of 1 eV), and a 4 × 4 mesh of k-points by up to 0.01. A shift between two layers includes this model's interface dipole. Its error can only be judged from the band offsets, which have the functional's own error too. Over this study's defects the size checks average 0.02, 0.03 and 0.07 eV at charges 0, ±1 and ±2 (about 9, 3 and 6% of the initial-state changes), though far-reaching forms have none. At ±3 and ±4, where few have one, the correction for the defect's images averages 0.4 eV (25%). No higher charge has one, so those are the least sure. ", "notes": ["With the defect in charge +1, the passivant has left the defect's own atoms, and bonds to O215; the named bond is still whole, and another has broken."], "conventions": "A shift is positive where the binding energy is higher, and counts from a layer's mean line in the clean stack: O 1s and Sn 3d from that of the SnO and Al 2p from that of the amorphous Al₂O₃. A mean line is that of the layer's regular inner atoms, with their mean initial state and the mean screening of up to three of them. A shift's initial-state part is that of the core's Kohn–Sham level in the ground state, and its final-state part is the rest, which comes from how the hole is screened. Each binding energy is calculated as a difference from the same line in a gas, and put on an absolute scale by the measured O 1s at 539.9 eV in H₂O (as given in Huang, J. Chem. Theory Comput., 20, 7990, 2024), Al 2p at 79.33 eV in Al(C₅H₇O₂)₃ (as given in Schaaf, Lawrence Berkeley Laboratory preprint LBL-4176, 1975, on an old scale that is probably about 0.2 eV low) and Sn 3d₅/₂ at 492.74 eV in SnH₄ (as given in Avanzino and Jolly, Lawrence Berkeley Laboratory report LBL-3932, 1975, on an old scale that is probably about 0.2 eV low). A shift uses no measured value. The valence edge of SnO is its bulk's, at the layer's middle in the clean stack, in each functional's own bands, and a crystal's includes spin–orbit coupling. Its distance from this cell's last filled level is our DFT code's, with r²SCAN's for PBEsol. A measurement from the Fermi level is higher by that level's height over the edge. An IAO charge is an atom's charge in our DFT code's intrinsic atomic orbitals, in HSE06, without the hole. Atoms keep their numbers in the clean stack. A depth counts from the plane that divides two layers, which an interface's own atoms can lie on either side of. Interface 1 is SnO(001) under amorphous Al₂O₃. Interface 2 is SnO(001) over amorphous Al₂O₃. Added atoms follow the last. A change is an atom's binding energy with the defect, less its own in the clean stack. Places in Å count from the defect's centre, with z across the layers.", "mean_lines_of_the_clean_stack": [{"line": "Sn 3d", "layer": "SnO", "inner_atoms": 32, "of_which_a_hole_counts_in_the_mean": 1, "shift_eV": "the zero", "Sn 3d₅/₂ binding energy from the valence edge of SnO, eV": {"HSE06": 486.42, "r²SCAN": 486.45, "PBEsol": 486.43}, "standard_deviation_of_their_initial_state_shifts_in_PBEsol_eV": 0.06, "slope_of_the_layer's_initial_state_shifts_along_z_in_PBEsol_eV_per_nm": 0.2, "part of the line that is screening by the other layers, in the continuum model, eV": 0.03}, {"line": "O 1s", "layer": "SnO", "inner_atoms": 18, "of_which_a_hole_counts_in_the_mean": 1, "shift_eV": "the zero", "O 1s binding energy from the valence edge of SnO, eV": {"HSE06": 530.23, "r²SCAN": 530.49, "PBEsol": 530.59}, "standard_deviation_of_their_initial_state_shifts_in_PBEsol_eV": 0.02, "slope_of_the_layer's_initial_state_shifts_along_z_in_PBEsol_eV_per_nm": 0.2, "part of the line that is screening by the other layers, in the continuum model, eV": 0.03}, {"line": "Al 2p", "layer": "amorphous Al₂O₃", "inner_atoms": 31, "of_which_a_hole_counts_in_the_mean": 3, "shift_eV": "the zero", "Al 2p binding energy from the valence edge of SnO, eV": {"HSE06": 75.21, "r²SCAN": 75.36, "PBEsol": 75.37}, "standard_deviation_of_their_initial_state_shifts_in_PBEsol_eV": 0.32, "slope_of_the_layer's_initial_state_shifts_along_z_in_PBEsol_eV_per_nm": 0.02, "part of the line that is screening by the other layers, in the continuum model, eV": -0.1}, {"line": "O 1s", "layer": "amorphous Al₂O₃", "inner_atoms": 45, "of_which_a_hole_counts_in_the_mean": 3, "shift_eV": {"HSE06": 1.42, "r²SCAN": 1.38, "PBEsol": 1.36}, "O 1s binding energy from the valence edge of SnO, eV": {"HSE06": 531.65, "r²SCAN": 531.87, "PBEsol": 531.95}, "standard_deviation_of_their_initial_state_shifts_in_PBEsol_eV": 0.4, "slope_of_the_layer's_initial_state_shifts_along_z_in_PBEsol_eV_per_nm": 0.02, "part of the line that is screening by the other layers, in the continuum model, eV": -0.11}], "the_same_atoms_in_the_clean_stack": [{"atom": "O215", "place": "1.4 Å into the amorphous Al₂O₃ from interface 1", "bonds_angstrom": {"Al114": 1.754, "Al136": 1.862, "Al124": 1.898}, "bond_angles_degrees": [93, 126, 131], "iao_charge": -0.9, "O 1s shift, eV": {"HSE06": 1.86, "r²SCAN": 1.8, "PBEsol": 1.75}, "parts_of_PBEsol's_shift_eV": {"initial_state": 0.23, "final_state": 1.52}}, {"atom": "Al124", "place": "0.6 Å into the amorphous Al₂O₃ from interface 1", "bonds_angstrom": {"O166": 1.848, "O199": 1.86, "O215": 1.898, "O217": 1.978, "Sn42": 2.661}, "iao_charge": 1.04, "Al 2p shift, eV": {"HSE06": 0.11, "r²SCAN": 0.09, "PBEsol": 0.07}, "parts_of_PBEsol's_shift_eV": {"initial_state": 0.93, "final_state": -0.86}}, {"atom": "Sn42", "place": "2.0 Å into the SnO from interface 1", "bonds_angstrom": {"O94": 2.07, "O82": 2.076, "O71": 2.112, "O81": 2.152, "Al124": 2.661}, "iao_charge": 1.15, "Sn 3d shift, eV": {"r²SCAN": 0.6}, "parts_of_PBEsol's_shift_eV": {"initial_state": 0.45, "final_state": 0.13}}], "with_the_defect": [{"charge": "+1", "net_spin_moment_mu_B": 0, "Fermi levels at which our DFT code's HSE06 has it lowest of the charges that stayed at the defect, in eV over the valence edge of SnO where that layer comes nearest, in a gap of 0.24 eV": [0.0, 0.24], "place": "0.3 Å into the SnO from interface 1", "new_bonds_angstrom": {"Al136–O160": 1.85, "O215–H222": 0.98}, "broken_bonds_angstrom": {"Al119–O160": 2.67, "Al136–O215": 3.07}, "atoms_with_a_hole": [{"atom": "O215", "which": "bonded to the added H", "place": "1.1 Å into the amorphous Al₂O₃ from interface 1", "bonds_angstrom": {"H222": 0.977, "Al114": 1.776, "Al124": 1.941}, "bond_angles_degrees": [110, 117, 132], "iao_charge": -0.78, "O 1s shift, eV": {"HSE06": 3.72, "r²SCAN": 3.62, "PBEsol": 3.37}, "parts_of_PBEsol's_shift_eV": {"initial_state": 1.72, "final_state": 1.65}, "change_eV": {"HSE06": 1.86, "r²SCAN": 1.82, "PBEsol": 1.62}, "parts_of_PBEsol's_change_eV": {"initial_state": 1.48, "final_state": 0.14}}, {"atom": "Al124", "which": "1.3 Å from the defect's centre", "place": "0.6 Å into the amorphous Al₂O₃ from interface 1", "bonds_angstrom": {"O166": 1.87, "O199": 1.875, "O217": 1.932, "O215": 1.941, "Sn42": 2.662}, "iao_charge": 1.04, "Al 2p shift, eV": {"HSE06": 0.66, "r²SCAN": 0.62, "PBEsol": 0.52}, "parts_of_PBEsol's_shift_eV": {"initial_state": 1.46, "final_state": -0.94}, "change_eV": {"HSE06": 0.55, "r²SCAN": 0.53, "PBEsol": 0.45}, "parts_of_PBEsol's_change_eV": {"initial_state": 0.52, "final_state": -0.07}}, {"atom": "Sn42", "which": "1.9 Å from the defect's centre", "place": "2.0 Å into the SnO from interface 1", "bonds_angstrom": {"O94": 2.059, "O82": 2.076, "O71": 2.112, "O81": 2.142, "Al124": 2.662}, "iao_charge": 1.16, "Sn 3d shift, eV": {"r²SCAN": 0.7}, "parts_of_PBEsol's_shift_eV": {"initial_state": 0.51, "final_state": 0.14}, "change_eV": {"HSE06": 0.1, "r²SCAN": 0.1, "PBEsol": 0.07}, "parts_of_PBEsol's_change_eV": {"initial_state": 0.07, "final_state": 0.0}}], "near_atoms_angstrom": {"Al124": [-0.09, -0.95, 0.84], "O215": [0.03, 0.91, 1.39], "H222": [0.71, 1.37, 0.88], "Sn42": [-0.62, -0.42, -1.71], "O199": [1.73, -1.19, 1.2], "O166": [-1.58, -1.36, 1.89], "O217": [-0.05, -2.87, 0.63], "O82": [0.56, 0.95, -2.73], "O81": [0.81, -1.72, -2.64], "Sn48": [1.82, 2.3, -1.45], "Al114": [-0.83, 1.85, 2.63], "O71": [-2.09, 0.91, -2.45], "Al136": [2.8, -0.15, 2.18], "Al134": [1.51, -2.95, 1.57], "O94": [-1.88, -1.74, -2.67], "O179": [3.29, 1.28, 1.38], "Al143": [-1.06, -3.07, 2.07], "Al138": [-2.32, -0.64, 3.33], "O219": [0.38, -2.8, 3.08], "Sn40": [2.1, -0.37, -3.79], "O186": [0.04, 1.92, 4.16]}, "PBEsol's initial-state changes of the near atoms' lines, with no hole, eV": {"Al124 2p": 0.52, "O215 1s": 1.48, "Sn42 3d": 0.07, "O199 1s": 0.54, "O166 1s": 0.37, "O217 1s": 0.36, "O82 1s": 0.09, "O81 1s": 0.08, "Sn48 3d": 0.13, "Al114 2p": 0.47, "O71 1s": 0.07, "Al136 2p": 0.51, "Al134 2p": 0.27, "O94 1s": 0.09, "O179 1s": 0.28, "Al143 2p": 0.36, "Al138 2p": 0.62, "O219 1s": 0.19, "Sn40 3d": 0.09, "O186 1s": 0.4}}], "agreement_of_the_functionals_on_the_changes": {"margin": 0.1, "all methods": {"on_each_atom's_sign": {"agree": 2, "disagree": 0, "too_close_to_tell": 1}, "on_each_pair's_order": {"agree": 3, "disagree": 0}}, "r²SCAN against HSE06": {"on_each_atom's_sign": {"agree": 2, "disagree": 0, "too_close_to_tell": 1}, "on_each_pair's_order": {"agree": 3, "disagree": 0}, "mean_difference": -0.02, "mean_absolute_difference_as_percent_of_the_mean_size": 2.4, "mean_absolute_difference_in_changes_between_atoms_as_percent_of_their_mean_size": 2.3}, "PBEsol against HSE06": {"on_each_atom's_sign": {"agree": 2, "disagree": 0, "too_close_to_tell": 1}, "on_each_pair's_order": {"agree": 3, "disagree": 0}, "mean_difference": -0.123, "mean_absolute_difference_as_percent_of_the_mean_size": 14.7, "mean_absolute_difference_in_changes_between_atoms_as_percent_of_their_mean_size": 11.9}}, "median minutes for one hole on 32 CPUs, with each functional starting from the last one's orbitals": {"PBEsol": 3.6, "r²SCAN": 4.1, "HSE06": 27.4}, "run_times": ["single points of the ground state in VASP, in PBEsol, then r²SCAN, then HSE06, 2 runs (221 to 222 atoms): 1,917 to 3,734 s each on 32 vCPUs (AMD EPYC).", "single points with a core hole in VASP, in PBEsol, then r²SCAN, then HSE06, 14 runs (221 to 222 atoms): 1,565 to 3,355 s each on 32 vCPUs (AMD EPYC, Intel Xeon)."]}